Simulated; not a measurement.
{"formula": "Rh5IrIn6", "space_group": "P2/m", "property": "Mössbauer parameters", "of": {"nucleus": "193Ir"}, "method": {"name": "r²SCAN", "program": "dft", "known_error": "These runs use's own PAW data, which differ from the ground state's."}, "notes": ["Spin–orbit coupling is left out, which can move the gradients at and beside Ir and In. In our tests it moved some heavy elements' by next to nothing, and Bi's in Bi₂Se₃ by over half."], "structure": {"cell": {"a": 4.59, "b": 6.278, "c": 7.115, "beta": 105.05}, "sites": [["Rh", "1a", 0, 0, 0], ["Rh", "2m", 0.3327, 0, 0.6663], ["Rh", "2n", 0.3317, 0.5, 0.6666], ["Ir", "1b", 0, 0.5, 0], ["In", "2j", 0.5, 0.2488, 0], ["In", "4o", 0.1681, 0.2496, 0.3344]], "relaxed_in": "r²SCAN", "starting_structure": "a calculated one from the Alexandria database"}, "values": {"sites": {"Ir": {"isomer_shift_mm_per_s": -1.42, "quadrupole_splitting_mm_per_s": 0.97, "Vzz_1e21_V_per_m2": 6.22, "asymmetry": 0.24, "Vzz_axis": "at 50° to its shortest bond (to In)"}}}, "ground_state": {"method": "r²SCAN", "program": "dft", "energy_above_hull_meV_per_atom": 11, "magnetic_order": "none"}, "notes_on_the_results": {"notes": ["The parameters are for atoms at rest. Velocities are for the γ ray of 73 keV. The splitting has the sign of eQVzz, for the ground level's tabulated quadrupole moment Q of +751 mb (Stone, IAEA, INDC(NDS)-0833, 2021).", "At Ir, a coarser mesh of k-points changes the quadrupole splitting by 0.06 mm/s.", "By Löwdin's projections in the DFT code, Ir's d orbitals hold 8.27 electrons, and dxy + dx²−y² − (dxz + dyz)/2 − dz² is −0.03, with z along the axis of Vzz. These counts move charge from anions to cations, so they compare only between sites with like neighbours, and to about 0.03 electron. A positive imbalance makes Vzz more positive, but uneven p orbitals, which aren't counted, often outweigh it.", "The isomer shift is against Ir metal, from the density at the nucleus by a straight line that is fitted to the measured shifts of 7 sites. So few sites make the known error itself unsure, and five of them are complex ions, which we calculated in salts of our own choice."]}, "run_times": {"this_property": ["r²SCAN single point with electric field gradients (12 atoms, 980 k-points): 62 s on 16 vCPUs (Intel Xeon).", "r²SCAN single point with electric field gradients on a coarser k-mesh as a check (12 atoms, 440 k-points): 83 s on 4 vCPUs (Intel Xeon).", "r²SCAN single point (12 atoms, 440 k-points): 22 s on 16 vCPUs (AMD EPYC).", "Together these used 28 vCPU-minutes."]}}